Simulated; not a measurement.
{"formula": "CdSiAs2", "space_group": "I-42d", "property": "relaxed structure and ground state", "method": {"name": "r²SCAN", "program": "VASP 6.6.1", "in_general": "The crystal is relaxed with density functional theory in VASP, a plane-wave PAW code, using r²SCAN, a meta-GGA functional, with spin. DFT starts from a learned potential's guess (PET-MAD or PET-OMat) where that lies near the starting structure, and from the starting structure too where the guess goes far. A few collinear magnetic orders are tried wherever a moment survives, and the relaxation keeps the starting symmetry unless such an order lowers it. All this is at 0 K, for perfectly ordered crystals, without zero-point energy, spin–orbit coupling, a Hubbard U or long-range dispersion forces. VASP gives the energies, forces and stresses, and our own optimiser moves the atoms and the cell, with the stress corrected for the finite cutoff."}, "values": {"volume_Å3_per_atom": 23.91, "density_g_per_cm3": 5.04, "formation_energy_eV_per_atom": -0.205, "cohesive_energy_eV_per_atom": 3.07, "band_gap_eV": 1.07, "least_direct_gap_eV": 1.07, "magnetic_order": "none"}, "structure": {"cell": {"a": 5.923, "c": 10.905}, "sites": [["Cd", "4a", 0, 0, 0], ["Si", "4b", 0, 0, 0.5], ["As", "8d", 0.2905, 0.25, 0.125]], "relaxed_in": "r²SCAN", "starting_structure": "a calculated one from the Materials Project", "before_relaxation": {"space_group": "I-42d", "cell": {"a": 5.915, "c": 10.983}, "sites": [["Cd", "4a", 0, 0, 0], ["Si", "4b", 0, 0, 0.5], ["As", "8d", 0.2907, 0.25, 0.125]]}}, "notes_on_the_results": {"notes": ["Relaxed CdSiAs₂: space group I-42d, 8 atoms in the primitive cell, 23.91 Å³ per atom, 5.04 g/cm³", "Neighbours: Cd has 4 As at 2.65 Å [CdAs₄ tetrahedron, angles 105 to 118°]. Si has 4 As at 2.36 Å [SiAs₄ tetrahedron]. As has 2 Si at 2.36 Å (117° apart) and 2 Cd at 2.65 Å.", "Formation energy: −0.205 eV per atom, from hcp Cd (space group P6_3/mmc), Si (space group Fd-3m) and black As (space group Cmce, not its usual form).", "Magnetism: no moments survive from a start with parallel spins.", "Band gap (r²SCAN): 1.07 eV, direct, at Γ."]}, "run_times": {"this_calculation": ["VASP, r²SCAN single point, 2 runs (8 atoms): 59 s (3×3×3 k-mesh, spin-polarised, light settings) and 86 s (5×5×5 k-mesh) on 4 vCPUs.", "The learned potential PET-OMat, finite-difference Hessian to precondition DFT's relaxation (8 atoms): 9 s on 4 vCPUs (AMD EPYC).", "VASP, r²SCAN relaxation (8 atoms, 3×3×3 k-mesh, 3 steps): 1.9 min on 4 vCPUs (AMD EPYC).", "VASP, r²SCAN single point with band energies (8 atoms, 75 k-points, bands at 63 k-points): 3.8 min on 4 vCPUs (AMD EPYC).", "Together these used 33 vCPU-minutes."]}}